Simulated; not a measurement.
{"subject": "Segregation of W in place of Al to the coincidence interface of Al3Sc(111) with N-terminated WC-type TaN(0001)", "series": ["Guests in place of Al at the coincidence interface of Al3Sc(111) with N-terminated WC-type TaN(0001), in which the guest changes", "W in place of Al at the interfaces of Al3Sc (L12), in which the other material or the faces that meet changes"], "method": "Plane-wave PAW r²SCAN, at a cutoff of 510 eV, with no spin–orbit coupling, zero-point energy or entropy. The periodic cell has 156 sites and one guest for every 0.87 nm² of the interface, 10.0 Å from its images. Its size is fixed, and its second interface, whose atoms are held, is 13.1 Å away across the Al3Sc. The learned potential PET-MAD proposed forms at the interface from 24 starts. r²SCAN relaxed 3 of those forms, mostly the likeliest to be lowest. The perfect crystal, in a cell of 108 sites, was searched likewise. Throughout, the perfect crystal included, the guest replaces one Al atom. It may prefer another sort of site, which isn't compared here. A guest beside a vacancy wasn't tried, and a large one may lie lower there. Nor was it tried on the sites of the TaN or inside that, where it may lie lower. Relaxations ran to 0.015 eV/Å, looser than the program's default, on 4 k-points with a Gaussian smearing of 0.25 eV. Each energy is a single point on 28 k-points, at a smearing of 0.15 eV, with a search for lower electronic states, extrapolated to no smearing. In those the program solves a few k-points and interpolates to the rest, which isn't its default, and the search's trials take a coarser mesh. The other cells' meshes are about as dense. The other methods are such single points on r²SCAN's lowest structures, scaled to their own volume of Al3Sc: PBEsol (480 eV, lengths × 0.9961) and RPBE (480 eV, lengths × 1.0128). Neighbours are an element's atoms up to 1.25 times as far as its nearest. A segregation energy is a form's energy less that of the guest's lowest form in the perfect crystal, so a negative one means that the interface binds it. Whether the guest would dissolve or precipitate isn't tested.", "known_errors": "In our tests on 6 cases at interfaces, twice the area moved the lowest segregation energy by 0.04 eV on average (8% of the mean size, and at most 0.11 eV), and the change in the work of separation by 0.07 eV on average (8% of the mean size, and at most 0.18 eV). Harder searches on other potentials found a form over 0.05 eV lower, in the bulk or at the interface, in none of 20 random cases, and on the faces in 4 of 20. None of those tests had a compound wire or SiO2. ", "lab_check": "Too few measurements could be compared to pass or fail our segregation energies at interfaces. Against the only one, a loosely measured enthalpy at Al's interface with Al₂O₃, r²SCAN bound the guest too weakly, by 57% of the measured size.", "clean_interface": {"method": "r²SCAN", "surface_cells_of_wire_and_partner": [1, 4], "angle_between_their_shortest_lattice_vectors_deg": 0.0, "wire_strain_percent": 0, "partner_principal_strains_percent": [-1.6, -1.6], "wire_thickness_A": 13.1, "partner_thickness_A": 9.9, "wire_atoms_in_a_full_layer": 12, "wire_atoms_added_at_the_interface": 0, "wires_outer_layers": [{"atoms": 12, "spacing_from_the_partners_first_layer_A": 1.2}], "pairs_across_the_interface": {"Al-N": {"shortest_A": 2.01, "within_2.3_A": {"pairs_per_nm2": 31.1, "mean_A": 2.02}}, "Al-Ta": {"shortest_A": 3.06, "within_3.49_A": {"pairs_per_nm2": 31.1, "mean_A": 3.08}}, "Sc-N": {"shortest_A": 2.17, "within_2.89_A": {"pairs_per_nm2": 10.4, "mean_A": 2.17}}, "Sc-Ta": {"shortest_A": 3.2, "within_4.08_A": {"pairs_per_nm2": 10.4, "mean_A": 3.2}}}, "work_of_separation_J_m2": 5.52, "work_of_parting_one_layer_within_the_wire_J_m2": 2.63, "found_by": "learned potentials' searches over translations and the number of the wire's formula units, with the lowest forms relaxed in r²SCAN. The orientation and termination were chosen, and the interface was kept sharp."}, "doubts": ["Some of these results are doubtful; see the notes after them."], "in_the_perfect_crystal": [{"form": "in place of Al", "r²SCAN": {"site_without_the_guest": {"neighbours": "4 Sc at a mean 2.89 Å and 8 Al at a mean 2.89 Å", "Voronoi_volume_A3": 17.1}, "guest_to_neighbours_A": {"Al": [2.79, 2.79, 2.79, 2.79, 2.8, 2.8, 2.8, 2.8], "Sc": [2.92, 2.92, 2.92, 2.92]}, "guest_Voronoi_volume_A3": 16.1, "largest_move_of_the_host_A": 0.1, "guest_Bader_charge_e": -2.03}}], "at_the_interface": [{"form": "in place of Al, 3.1 Å from the plane (the tightest site)", "such_places_per_nm2": 10.37, "note": "The guest has moved to a site of the host's other element, or that element has taken its own, so this is more than one defect.", "r²SCAN": {"site_without_the_guest": {"neighbours": "3 N at a mean 2.02 Å", "Voronoi_volume_A3": 12.8}, "guest_off_that_site_A": 3.03, "guest_to_neighbours_A": {"Al": [2.73, 2.75, 2.75, 2.82, 2.82, 2.82, 2.82, 2.85, 2.86, 3.01, 3.01], "Sc": [2.99]}, "guest_Voronoi_volume_A3": 16.3, "largest_move_of_the_host_A": 2.87, "guest_Bader_charge_e": -2.63, "segregation_energy_eV": -0.64}}, {"form": "in place of Al, 3.0 Å from the plane (the roomiest site)", "such_places_per_nm2": 10.37, "r²SCAN": {"site_without_the_guest": {"neighbours": "4 Sc at a mean 2.87 Å, 8 Al at a mean 2.91 Å and 3 N at a mean 3.94 Å", "Voronoi_volume_A3": 17.2}, "guest_to_neighbours_A": {"Al": [2.77, 2.77, 2.8, 2.8, 2.83, 2.83, 2.83, 2.84], "Sc": [2.82, 2.92, 2.93, 2.93]}, "guest_Voronoi_volume_A3": 16.1, "largest_move_of_the_host_A": 0.12, "guest_Bader_charge_e": -2.15, "segregation_energy_eV": -0.22}}, {"form": "in place of Al, 0.6 Å from the plane (the tightest site)", "such_places_per_nm2": 10.37, "r²SCAN": {"site_without_the_guest": {"neighbours": "3 N at a mean 2.02 Å", "Voronoi_volume_A3": 12.8}, "guest_to_neighbours_A": {"N": [2.21, 2.22, 2.22], "Al": [2.7, 2.71, 2.82, 2.82, 2.86, 2.86], "Sc": [2.79, 2.85, 2.85]}, "guest_Voronoi_volume_A3": 13.0, "largest_move_of_the_host_A": 0.1, "guest_Bader_charge_e": -1.79, "segregation_energy_eV": 0.64}}], "lowest_form": {"segregation_energy_eV": {"r²SCAN": -0.22, "PBEsol": -0.25, "RPBE": -0.21}, "agreement": "The methods agree on the sign. In r²SCAN, PBEsol and RPBE the interface binds the guest. They span 0.04 eV, or 16% of the largest."}, "cohesion": {"method": "The cell is parted between its two materials by 13 Å of vacuum, with a dipole correction, and relaxed. The change in the work of separation is the guest's energy on the faces less that in its lowest form at the interface (Rice and Wang's measure), so a positive one strengthens it and a negative one embrittles it. This is ideal brittle parting, with no plasticity, and it matters only as far as the guest gathers there. r²SCAN relaxed 2 of the potential's forms on the faces. The two materials stay joined at the cell's second interface.", "lab_check": "This sort missed its lab check, of the sign of a guest's effect on adhesion. With the guest in the lowest form that counted on either face, r²SCAN (in some cases r²SCAN+rVV10) had the right sign in 12 of 13 cases where it lowers a measured adhesion, and in 6 of 11 where it raises one (3 of 11 before we found values on oxides' faces unsound, and stopped counting them). With the guest kept on the wire's face those were 9 of 13 and 9 of 11. Most of the measurements are loose, and a bare face can be far more reactive than a real one.", "doubts": ["Some of these results are doubtful; see the notes after them."], "with_the_guest_on_the_face_of_the_wire": {"form": "in place of Al, 2.5 Å beneath the outermost plane of the face of Al3Sc", "r²SCAN": {"site_without_the_guest": {"neighbours": "8 Al at a mean 2.92 Å and 4 Sc at a mean 2.89 Å", "Voronoi_volume_A3": 17.3}, "guest_to_neighbours_A": {"Al": [2.8, 2.81, 2.81, 2.81, 2.83, 2.83, 2.85, 2.85], "Sc": [2.85, 2.91, 2.91, 2.92]}, "guest_Voronoi_volume_A3": 16.4, "largest_move_of_the_host_A": 0.16, "guest_Bader_charge_e": -1.88, "change_in_work_function_eV": -0.08, "segregation_energy_eV": 0.1}, "change_in_work_of_separation_eV_per_guest": {"r²SCAN": 0.33, "PBEsol": 0.35, "RPBE": 0.39}, "at_this_coverage": {"r²SCAN": {"J_m2": 0.06, "percent_of_the_clean_work": 1.1}}, "agreement": "The methods agree on the sign. In r²SCAN, PBEsol and RPBE it raises the work of this parting, which may not be the easiest. They span 0.06 eV, or 15% of the largest."}, "with_the_guest_on_the_face_of_the_other_material": "No form there counted, so there's no value, though that parting may be the easier one.", "notes_on_the_results": {"doubts": ["The clean Al3Sc parts more easily within itself, so this isn't where the joint would break, and its own atoms may also gain by staying on the other face.", "So its faces are metastable, and the value of a guest that disturbs them is unsure by up to about 1.4 eV."]}}, "structure": {"about": "The lowest form at the interface, relaxed in r²SCAN, in Å, from the guest outwards. The interface is normal to z.", "cell": [[8.669, 5.005, 0.0], [-8.669, 5.005, 0.0], [-2.89, 1.668, 22.965]], "atoms": "W 0.00 0.00 0.00; Al 2.77 0.01 -0.01; Al 1.37 -2.40 -0.01; Al 1.32 0.85 2.31; Al -0.08 -1.58 2.31; Sc -1.48 0.85 2.24; Al -1.44 2.43 -0.05; Al -2.83 0.03 -0.05; Al -0.06 1.63 -2.32; Al -1.45 -0.77 -2.31; Sc 1.42 2.55 -0.03; Sc -1.51 -2.51 -0.03; Sc 1.43 -0.83 -2.42; N 1.42 -0.82 3.48; N -0.02 1.72 3.57; N -1.50 -0.85 3.57; Al 0.00 3.33 2.39; Al -2.89 -1.67 2.39; Al 2.85 1.69 -2.42; Al -0.05 -3.32 -2.41; Al 2.91 -1.68 2.39; Al -2.94 1.69 -2.41; N 2.81 1.70 3.56; N -0.07 -3.28 3.56; Sc 4.29 0.86 2.26; Al 2.78 3.31 2.39; Al -1.48 -4.07 2.39; Ta -0.04 0.02 4.95; Sc 4.30 -2.48 -0.03; N -2.97 1.71 3.59; Al 4.30 -0.81 -2.40; Al 2.85 -3.32 -2.40; Al 1.38 4.17 -2.42; Al -4.37 -2.46 -0.02; Al -2.92 -3.29 -2.42; Al 1.39 0.87 -4.76; Al -0.06 -1.65 -4.76; Al -2.96 3.33 2.38; Al -4.36 0.89 2.38; Sc -4.39 -0.81 -2.38; Sc -1.49 0.86 -4.77; N -1.49 4.20 3.47; N -4.38 -0.82 3.47; N 4.30 -0.85 3.57; N 1.40 4.16 3.58; N -2.90 -3.30 3.58; Ta 2.85 0.02 4.96; Ta 1.40 -2.48 4.96; Ta 1.40 2.52 4.98; Al 5.76 0.00 -0.02; Ta -1.49 -2.48 4.98; Ta -1.49 2.52 4.96; Ta -2.93 0.02 4.96; Al -5.79 0.02 -0.02; Al 2.86 -1.65 -4.78; Al -0.04 3.35 -4.77; Al -2.92 -1.64 -4.77; Sc 4.30 0.86 -4.76; Sc 1.40 -4.16 -4.76; Al 2.84 3.36 -4.78; Al -1.49 -4.14 -4.78; Al -4.38 0.86 -4.77; N 1.40 -0.81 6.41; N -0.05 1.69 6.42; N -1.49 -0.81 6.42; N -5.79 1.70 3.57; Ta 4.29 2.52 4.96; Ta -4.38 2.52 4.99; Al -0.07 0.04 -7.11; N 2.85 1.69 6.42; N -0.04 -3.32 6.42; N -2.93 1.69 6.42; Ta 5.74 0.02 4.97; Sc 7.17 -0.80 -2.38; Al 5.73 -1.65 -4.77; Ta -5.82 0.02 4.97; Sc -7.27 0.85 2.26; Al 2.87 0.04 -7.10; Al 1.40 -2.51 -7.11; Al -2.92 0.04 -7.11; Al -1.49 2.50 -7.11; N 4.29 -0.81 6.42; Sc 1.39 2.52 -7.22; Sc -1.49 -2.48 -7.22; N -1.49 4.19 6.42; N -4.38 -0.81 6.42; Ta -0.04 0.02 7.86; Ta 2.85 0.02 7.86; Ta 1.40 -2.48 7.86; Ta 1.40 2.52 7.87; Ta -1.49 -2.48 7.87; Ta -1.49 2.52 7.86; Ta -2.93 0.02 7.86; Al 8.61 0.01 -0.02; Al 4.29 2.50 -7.11; Al -0.03 -4.97 -7.11; Sc 4.29 -2.48 -7.22; N 5.73 1.69 6.42; N -5.83 1.69 6.42; Al 5.71 0.04 -7.11; Al -5.85 0.03 -7.11; Ta 4.29 2.52 7.86; Ta -0.04 5.03 7.86; Ta -4.38 2.52 7.87; N 1.40 -0.81 9.31; N -0.05 1.69 9.31; N -1.49 -0.81 9.31; Sc 1.40 -0.81 -9.39; N -7.27 -0.81 6.42; Ta 5.74 0.02 7.87; Al -0.02 1.71 -9.63; Al -1.49 -0.85 -9.63; Ta -5.82 0.02 7.87; N 2.85 1.69 9.31; N -0.04 -3.32 9.31; N -2.93 1.69 9.31; Ta -8.71 0.02 4.96; Al 2.82 1.71 -9.63; Al -0.07 -3.30 -9.63; Al -2.96 1.71 -9.63; N 4.29 -0.81 9.31; N 1.40 4.19 9.31; N -1.49 4.19 9.31; N -4.38 -0.81 9.31; Sc -4.38 -0.81 -9.39; Al 4.29 -0.85 -9.63; Al 2.87 -3.30 -9.63; Al 1.40 4.16 -9.63; Al -2.91 -3.30 -9.63; N -0.09 0.05 -10.76; Ta -0.05 0.02 10.77; N 5.73 1.69 9.31; N -5.83 1.69 9.31; Ta 2.85 0.02 10.77; Ta 1.40 -2.49 10.77; Ta 1.40 2.52 10.76; Ta -1.49 -2.48 10.76; N -1.49 2.47 -10.76; N 2.89 0.05 -10.76; N -2.89 0.05 -10.76; N 1.40 -2.53 -10.76; Ta -1.49 2.52 10.77; Ta -2.93 0.02 10.77; N 1.40 2.52 -10.83; N -1.49 -2.48 -10.83; Sc 7.18 -0.81 -9.39; N 4.29 2.47 -10.76; N 0.00 -4.96 -10.76; Ta 4.29 2.52 10.77; Ta -4.38 2.52 10.76; N 4.29 -2.48 -10.83; N 5.69 0.05 -10.76; Ta 5.73 0.02 10.77; Ta -5.83 0.02 10.77; N -5.87 0.05 -10.76; Ta -8.71 0.02 10.77"}, "notes_on_the_results": {"doubts": ["A form at the interface that relaxed about 0.4 eV lower isn't counted, since in it the guest or a host's atom moved to the other element's site."]}, "run_times": ["relaxations with the learned potential PET-MAD, which propose the guest's sites, 3 runs (108 to 156 atoms): 112 to 188 s each on 16 vCPUs (AMD EPYC, Intel Xeon).", "r²SCAN relaxation, 12 runs (108 to 156 atoms): 79 to 1,319 s each on 8 vCPUs (AMD EPYC, Intel Xeon).", "r²SCAN single point, with a search for lower electronic states, in the DFT code, 2 runs (108 atoms): 355 to 360 s each on 8 vCPUs (AMD EPYC).", "PBEsol stresses of the perfect crystal, for its lattice, in the DFT code (4 atoms): 5 s on 16 vCPUs (AMD EPYC).", "PBEsol single point, with a search for lower electronic states, in the DFT code, 2 runs (108 atoms): 137 to 464 s each on 8 vCPUs (AMD EPYC, Intel Xeon).", "RPBE stresses of the perfect crystal, for its lattice, in the DFT code (4 atoms): 5 s on 16 vCPUs (AMD EPYC).", "RPBE single point, with a search for lower electronic states, in the DFT code, 2 runs (108 atoms): 166 to 355 s each on 8 vCPUs (AMD EPYC, Intel Xeon).", "r²SCAN single point, with a search for lower electronic states, in the DFT code, 4 runs (156 atoms): 790 to 1,086 s each on 16 vCPUs (AMD EPYC, Intel Xeon).", "PBEsol single point, with a search for lower electronic states, in the DFT code (156 atoms): 585 s on 16 vCPUs (AMD EPYC 9755).", "PBEsol single point, with a search for lower electronic states, in the DFT code, 2 runs (156 atoms): 28 to 46 s each on one H200.", "RPBE single point, with a search for lower electronic states, in the DFT code (156 atoms): 1,010 s on 16 vCPUs (Intel Xeon).", "RPBE single point, with a search for lower electronic states, in the DFT code, 2 runs (156 atoms): 23 to 92 s each on one H200.", "r²SCAN single point, with a search for lower electronic states, in the DFT code (156 atoms): 187 s on one H200.", "r²SCAN single point, with a search for lower electronic states, in the DFT code (156 atoms): 256 s on one H100.", "PBEsol single point, with a search for lower electronic states, in the DFT code (156 atoms): 74 s on one H100.", "RPBE single point, with a search for lower electronic states, in the DFT code (156 atoms): 120 s on one H100."]}